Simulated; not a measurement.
{"formula": "LiSrScBr6", "space_group": "P-31c", "property": "orbital make-up of the electronic states", "method": {"name": "r²SCAN+rVV10, with Löwdin's projections of the states", "program": "our DFT code", "known_error": "In our tests on 61 crystals, our DFT code and VASP agreed within 0.05 eV on a centre and 1 point on a share nine times in ten, but another choice of orbitals often changes a share by 10 to 60% of itself, and typically moves a centre by 0.1 eV, or by 0.3 for an early metal's d and 0.7 for a metal's p."}, "notes": ["Our DFT code projects the states on free atoms' orbitals, made orthogonal by Löwdin's method, and our own script averages over energy, so counts and shares are approximate.", "A shell's centre is the mean energy of the middle 80% of its filled states, over all its element's atoms, and its marks are the means around their 10% and 90% points. Its count includes its share of the bonds, so a formally empty shell has one too.", "Energies are from the valence-band top, and states are counted down to −17 eV. A shell may have gaps between its marks, so its centre is a mean and needn't be a level. Weight in a distant band can pull a mark far out, and the centre too.", "The shares of the highest filled and the lowest empty state are means over any states that are degenerate with them. Those within 0.3 eV can differ, since a flatter band nearby can outweigh that state.", "The rest of the states lies in shells that aren't named, such as most elements' outer s, or in no orbital, as between the atoms. Most metals' empty p shells aren't projected on, so their neighbours' counts and shares take in part of that weight.", "The empty d shell of Sr is projected on for the shares, and not for the counts.", "The d shells of Sr and Sc are wide enough to take in part of the neighbours' states, so their weight in the filled states can be too high.", "These states are calculated without spin–orbit coupling, which would split Br 4p.", "The remaining notes are on the crystal's structure and ground state.", "The gap of a halide in r²SCAN+rVV10 is typically 25 to 35% too narrow, by our tests."], "values": {"filled_shells": {"Sc 3d": {"electrons_per_atom": 1.5, "centre_eV": null, "lower_mark_eV": null, "upper_mark_eV": -0.9}, "Br 4p": {"electrons_per_atom": 5.6, "centre_eV": -1.32, "lower_mark_eV": -2.6, "upper_mark_eV": -0.2}}, "shares_within_0.3_eV_of_the_valence_band_top_percent": {"Br 4p": 98, "Sr 4d": 1, "Sc 3d": 1, "the rest": 1}, "shares_within_0.3_eV_of_the_conduction_band_bottom_percent": {"Sc 3d": 88, "Br 4p": 8, "Sr 4d": 2, "the rest": 3}, "shares_of_the_highest_filled_state_percent": {"Br 4p": 99}, "shares_of_the_lowest_empty_state_percent": {"Sc 3d": 87, "Br 4p": 5, "Sr 4d": 3, "the rest": 5}}, "structure": {"cell": {"a": 6.887, "c": 13.043}, "sites": [["Li", "2c", "1/3", "2/3", 0.25], ["Sr", "2b", 0, 0, 0], ["Sc", "2d", "2/3", "1/3", 0.25], ["Br", "12i", 0.0063, 0.365, 0.6335]], "relaxed_in": "r²SCAN+rVV10", "starting_structure": "a calculated one from the Alexandria database"}, "ground_state": {"method": "r²SCAN+rVV10", "program": "our DFT code", "energy_above_hull_meV_per_atom": 32, "magnetic_order": "none"}, "notes_on_the_results": {"notes": ["Part of Sc 3d lies far down, among the s bands, which pull its lower mark down to −8.7 eV, and can pull its centre too, which comes out at −2.04 eV, so neither is given as a value."]}, "run_times": {"this_property": ["Our DFT code, r²SCAN+rVV10 single point with density of states, 2 runs (18 atoms, 75 k-points, 500-point k-mesh for the density of states): 30 to 32 s each on 16 vCPUs (Intel Xeon).", "Of these, the runs added for the analysis of the shells (methods run: r²SCAN+rVV10) used 8.0 vCPU-minutes.", "Of these, the runs added for the analysis of the band edges (methods run: r²SCAN+rVV10) used 8.5 vCPU-minutes.", "A calculation may also rest on runs that weren't added for it."]}}